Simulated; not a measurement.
{"formula": "Pa2MoSi2", "space_group": "P4/mbm", "property": "optical response and colour of a metal", "method": {"name": "r²SCAN", "program": "dft", "known_error": "In our tests on 21 metals, its reflectance near 633 nm missed the measured one by 4 percentage points in the median, but by 19 to 28 in copper, TiN and AuAl₂, and in an earlier test by 38 in VN."}, "notes": ["The spectrum is that of independent particles, without local fields or spin–orbit coupling. The free electrons' damping isn't calculated, but taken as 0.1 eV. The transitions between bands are smeared by 0.1 eV, and their lifetimes, which would smooth peaks and dips, are left out.", "A reflectance is a flat surface's at normal incidence, and the colour is that of its mirror reflection in daylight. They and ε are means over polarisations. The film is free-standing and has that mean ε, and the sunlight is AM1.5G. The sphere is far smaller than the wavelength, and a value for a range is a mean over photon energy.", "Correlation, which makes the electrons of a narrow f band heavier, is left out, so the real plasma energies are probably lower. r²SCAN misplaces the f levels of Pa, so the transitions from or to them are unreliable.", "The lowest plasmon is taken as the first energy at which ε₁ rises through zero with an ε₂ under 2, or under 5 if that zero is sharp. The strongest peak of energy loss can lie far higher. Over 8 eV ε₁ often grazes zero, so the plasmon can be many eV wide, and another zero could have counted. Its energy hasn't been tested against measurement.", "The remaining notes are on the crystal's structure and ground state.", "Few compounds of Pa have been made, so a missing competing phase is likelier than usual.", "DFT can miss strong correlation in the 5f bands of protactinium, so the real states at the Fermi level may be quite different."], "caution": "The crystal's structure or ground state is in some doubt; see the notes after the results.", "values": {"unscreened_plasma_energy_of_free_electrons_eV": 2.97, "least_unscreened_plasma_energy_over_polarisations_eV": 2.91, "polarisation_of_plasmon_and_onset": "none, as they are those of the mean ε", "lowest_plasmon_eV": 17.09, "interband_onset_eV": null, "reflectance_percent": {"450 nm": 54, "550 nm": 55, "633 nm": 58, "650 nm": 58}, "permittivity_at_633_nm": {"ε1": -0.78, "ε2": 26}, "interband_ε2": {"0.5 eV": 91, "0.75 eV": 57, "1 eV": 58, "1.25 eV": 38, "1.5 eV": 31, "2 eV": 25, "3 eV": 17, "5 eV": 9.1}, "plasmonic_quality_−ε1/ε2_at_633_nm": 0.03, "colour_CIELAB": {"L*": 79, "a*": 1, "b*": 1, "C*": 1}, "sunlight_absorbed_by_an_opaque_piece_percent": 40, "daylight_through_a_10_nm_film_percent": 19, "width_of_hyperbolic_range_eV": 0.0, "absorption_of_a_small_sphere_in_water_um2_per_um3": {"400 to 700 nm": 12, "700 to 1350 nm": 4.2}, "mean_interband_ε2_from_800_to_2500_nm": 52}, "structure": {"cell": {"a": 6.743, "c": 4.293}, "sites": [["Pa", "4g", 0.1771, 0.6771, 0], ["Mo", "2b", 0, 0, 0.5], ["Si", "4h", 0.3731, 0.8731, 0.5]], "relaxed_in": "r²SCAN", "starting_structure": "a calculated one from the Alexandria database"}, "ground_state": {"method": "r²SCAN", "program": "dft", "energy_above_hull_meV_per_atom": 42, "magnetic_order": "none"}, "notes_on_the_results": {"notes": ["The free electrons' plasma energy is 2.97 eV (2.9 across c and 3.1 along c). The mean ε₁ first rises through zero at 0.32 eV, but with an ε₂ of 128 that is too damped to count as a plasmon. The lowest zero that is sharp, or has little loss, is the plasmon at 17.09 eV.", "Up to 8 eV, the mean ε₂ of the transitions between bands has a local peak of 11 at 7.6 eV. It is already over 1 at 0.3 eV, the lowest energy that is looked at, so no onset is given. A clear window, in which it stays under 1 just above the plasmon, is looked for only where the plasmon lies under 5 eV.", "At 633 nm, by axis, ε is −2.8 + 28i across c and 3.3 + 21i along c. Depending on the polarisation, it reflects 61% across c and 52% along c, a contrast of 9 points.", "The absorption of a small sphere of it in water has no strong, clear peak between 0.5 and 5 eV, but rises to 49 μm² per μm³ by 5 eV. The sphere's plasmon needs ε₁ near −3.5 and a small ε₂.", "From 3.95 eV to 5.94 eV, ε₁ is negative for one polarisation and positive for another, and that is the widest of several such stretches. But to count as hyperbolic it has to be larger in size than ε₂ in both, and no such range is 0.05 eV wide. Within that stretch it comes nearest at 5.44 eV, where ε is −3.3 + 8.3i across c and 4.6 + 11i along c.", "The remaining notes are on the crystal's structure and ground state.", "The crystal lies 42 meV per atom above another structure of this formula, one built by analogy with a form of Pa₂OsSi₂, in space group Immm."]}, "run_times": {"this_property": ["r²SCAN single point with independent-particle optics (10 atoms, 300 k-points, 150-point k-mesh for the optics, 165 bands, k·p interpolation between the k-points): 53 s on 4 vCPUs (AMD EPYC)."]}}